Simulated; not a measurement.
{"formula": "Nb4WMn5", "space_group": "P4/mmm", "property": "plasma frequency and Fermi velocity", "method": {"name": "r²SCAN", "program": "The DFT code and BoltzTraP2 26.3.1", "known_error": "In our tests on 28 metals, its plasma frequencies missed the measured ones by 13% in the median and were mostly too high, most of all in the magnets Fe and FeSn, at 1.7 and 2.6 times the measured."}, "notes": ["BoltzTraP2 interpolated the bands from 904 irreducible k-points. The sums over the Fermi surface are at 300 K, without spin–orbit coupling. The plasma frequency is Drude's, unscreened. All electrons are taken to have one mean free path λ, which isn't calculated. Correlations that make electrons heavier are left out."], "values": {"plasma_frequency_eV": 4.49, "rms_fermi_velocity_1e5_m_per_s": 5.56, "resistivity_times_mean_free_path_1e-16_ohm_m2": 14.1, "lowest_plasma_frequency_eV": 3.61, "highest_plasma_frequency_eV": 4.87, "resistivity_times_mean_free_path_along_best_axis_1e-16_ohm_m2": 12.1, "resistivity_times_mean_free_path_along_worst_axis_1e-16_ohm_m2": 21.3}, "structure": {"cell": {"a": 3.033, "c": 15.207}, "sites": [["Nb", "2g", 0, 0, 0.1993], ["Nb", "2g", 0, 0, 0.3997], ["W", "1a", 0, 0, 0], ["Mn", "1d", 0.5, 0.5, 0.5], ["Mn", "2h", 0.5, 0.5, 0.0953], ["Mn", "2h", 0.5, 0.5, 0.2977]], "relaxed_in": "r²SCAN", "starting_structure": "a calculated one from the Alexandria database"}, "ground_state": {"method": "r²SCAN", "program": "dft", "energy_above_hull_meV_per_atom": 128, "magnetic_order": "none"}, "notes_on_the_results": {"notes": ["The plasma frequency is 4.87 eV in the ab plane and 3.61 along c, with a root mean square of 4.49. On their own k-mesh, these sums have 0.35 states per eV and atom at the Fermi level.", "The resistivity times λ is 12.1 × 10⁻¹⁶ Ω m² in the ab plane and 21.3 along c, with a harmonic mean of 14.1."]}, "run_times": {"this_property": ["r²SCAN single point with band energies (10 atoms, 324 k-points, bands at 63 k-points): 15 s on 4 vCPUs (AMD EPYC).", "r²SCAN single point with band energies, 6 runs (10 atoms, 324 k-points): from 7 s (bands at 144 k-points) to 20 s (bands at 904 k-points) on 16 vCPUs (AMD EPYC), summing to 81 s.", "BoltzTraP2, band interpolation and Boltzmann transport, 4 runs (10 atoms): from 5 s (9 bands, 63 irreducible k-points) to 13 s (10 bands, 904 irreducible k-points) on 4 vCPUs (AMD EPYC), summing to 30 s.", "Together these used 25 vCPU-minutes."]}}